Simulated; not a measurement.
{"formula": "Sr3Pd2Au2Si4", "space_group": "Immm", "property": "plasma frequency and Fermi velocity", "method": {"name": "r²SCAN", "program": "The DFT code and BoltzTraP2 26.3.1", "known_error": "In our tests on 28 metals, its plasma frequencies missed the measured ones by 13% in the median and were mostly too high, most of all in the magnets Fe and FeSn, at 1.7 and 2.6 times the measured."}, "notes": ["BoltzTraP2 interpolated the bands from 1056 irreducible k-points. The sums over the Fermi surface are at 300 K, without spin–orbit coupling. The plasma frequency is Drude's, unscreened. All electrons are taken to have one mean free path λ, which isn't calculated. Correlations that make electrons heavier are left out."], "structure": {"cell": {"a": 4.364, "b": 4.461, "c": 24.333}, "sites": [["Sr", "2a", 0, 0, 0], ["Sr", "4j", 0.5, 0, 0.1479], ["Pd", "4i", 0, 0, 0.2487], ["Au", "4j", 0.5, 0, 0.3999], ["Si", "4i", 0, 0, 0.4515], ["Si", "4j", 0.5, 0, 0.2962]], "relaxed_in": "r²SCAN", "starting_structure": "a calculated one from the Open Quantum Materials Database"}, "values": {"plasma_frequency_eV": 3.8, "rms_fermi_velocity_1e5_m_per_s": 4.84, "resistivity_times_mean_free_path_1e-16_ohm_m2": 17.9, "lowest_plasma_frequency_eV": 2.13, "highest_plasma_frequency_eV": 4.53, "resistivity_times_mean_free_path_along_best_axis_1e-16_ohm_m2": 13.3, "resistivity_times_mean_free_path_along_worst_axis_1e-16_ohm_m2": 49.3}, "ground_state": {"method": "r²SCAN", "program": "dft", "energy_above_hull_meV_per_atom": 0, "magnetic_order": "none"}, "notes_on_the_results": {"notes": ["The plasma frequency is 4.53 eV along a, 4.27 along b and 2.13 along c, with a root mean square of 3.80. On their own k-mesh, these sums have 0.51 states per eV and atom at the Fermi level.", "The resistivity times λ is 13.3 × 10⁻¹⁶ Ω m² along a, 14.0 along b and 49.3 along c, with a harmonic mean of 17.9."]}, "run_times": {"this_property": ["r²SCAN single point with band energies, 7 runs (11 atoms, 200 k-points): from 14 s (bands at 75 k-points) to 34 s (bands at 1,056 k-points) on 16 vCPUs (AMD EPYC), summing to 2.3 min.", "BoltzTraP2, band interpolation and Boltzmann transport, 4 runs (11 atoms, 7 bands): from 3 s (75 irreducible k-points) to 7 s (1,056 irreducible k-points) on 4 vCPUs (Intel Xeon), summing to 17 s.", "Together these used 38 vCPU-minutes."]}}